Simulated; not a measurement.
{"formula": "K(NH3)2NH2", "space_group": "C222_1", "property": "Seebeck coefficient against doping and temperature", "of": {"carriers": "electrons"}, "method": {"name": "Boltzmann equation at a constant relaxation time, on r²SCAN's bands with spin–orbit coupling and without rVV10", "program": "The DFT code and BoltzTraP2 26.3.1", "known_error": "In our only tests with gaps over 1 eV in r²SCAN, on three oxides and TiCoSb, whose gaps reach 2.2 eV, it fell short of all 14 measured coefficients, typically by a third."}, "notes": ["BoltzTraP2 interpolated the bands from 116 k-points that symmetry leaves distinct, and misses further points near the edges by about 1 meV.", "Each mass is that of one parabolic band with as many electrons and the same conductivity or Seebeck coefficient.", "The values without an axis are for grains of all orientations side by side.", "While one sign of carrier conducts, the coefficient depends on how the relaxation time changes with energy, and not on its length. The second set of values has scattering in proportion to the density of states, which in doped crystals missed measurements by more, nearly always falling short, and sometimes had the wrong sign.", "The highest power factor is sought among the dopings of 10¹⁷ to 10²¹ per cm³ that give the coefficient the carriers' own sign, and leave the Fermi level within 0.5 eV of the gap.", "Doping only moves the Fermi level in the static crystal's bands, which is crude at 10²¹ per cm³. Phonon drag and polarons are left out, and whether the crystal can be so doped or so heated isn't calculated.", "The remaining notes are on the crystal's structure and ground state.", "The gap in r²SCAN+rVV10 is typically 20 to 30% too narrow, by our tests."], "caution": "Some of these results are doubtful; see the notes after them.", "values": {"net_doping_per_cm3": [1e+18, 1e+19, 1e+20, 1e+21], "seebeck_coefficient_microvolt_per_K": {"300 K": [-398, -208, -66, null], "600 K": [-488, -293, -120, null], "900 K": [-542, -345, -162, null]}, "seebeck_coefficient_with_scattering_by_density_of_states_microvolt_per_K": {"300 K": [-348, -165, -42, null], "600 K": [-439, -246, -84, null], "900 K": [-491, -295, -118, null]}, "seebeck_coefficient_by_axis_microvolt_per_K": {"a": {"300 K": [-398, -208, -66, null], "600 K": [-488, -293, -120, null], "900 K": [-542, -345, -162, null]}, "b": {"300 K": [-397, -207, -65, null], "600 K": [-487, -292, -119, null], "900 K": [-540, -344, -161, null]}, "c": {"300 K": [-399, -208, -67, null], "600 K": [-490, -294, -122, null], "900 K": [-544, -347, -165, null]}}, "conductivity_over_relaxation_time_1e18_per_ohm_m_s": {"300 K": [0.058, 0.58, 5.5, null], "600 K": [0.057, 0.56, 5.4, null], "900 K": [0.055, 0.55, 5.3, null]}, "conductivity_over_relaxation_time_by_axis_1e18_per_ohm_m_s": {"a": {"300 K": [0.055, 0.54, 5.2, null], "600 K": [0.053, 0.53, 5.1, null], "900 K": [0.051, 0.51, 5.0, null]}, "b": {"300 K": [0.067, 0.66, 6.2, null], "600 K": [0.064, 0.64, 6.1, null], "900 K": [0.062, 0.62, 5.9, null]}, "c": {"300 K": [0.054, 0.54, 5.2, null], "600 K": [0.053, 0.52, 5.1, null], "900 K": [0.051, 0.51, 5.0, null]}}, "fermi_level_above_the_conduction_band_bottom_eV": {"300 K": [-0.05, 0.02, 0.16, null], "600 K": [-0.16, -0.04, 0.14, null], "900 K": [-0.29, -0.11, 0.12, null]}, "conductivity_mass_in_electron_masses": {"300 K": [0.48, 0.49, 0.51, null], "600 K": [0.5, 0.5, 0.52, null], "900 K": [0.51, 0.52, 0.53, null]}, "seebeck_mass_in_electron_masses": {"300 K": [0.48, 0.48, 0.48, null], "600 K": [0.48, 0.48, 0.49, null], "900 K": [0.49, 0.49, 0.49, null]}, "highest_power_factor_over_relaxation_time_1e10_W_per_m_K2_s": {"300 K": 2.9, "600 K": 7.9, "900 K": 14}, "doping_at_that_power_factor_per_cm3": {"300 K": 3e+19, "600 K": 8e+19, "900 K": 1e+20}, "seebeck_coefficient_at_that_power_factor_microvolt_per_K": {"300 K": -131, "600 K": -135, "900 K": -136}, "gap_of_these_bands_eV": 3.08}, "structure": {"cell": {"a": 6.699, "b": 9.759, "c": 6.514}, "sites": [["K", "4b", 0, 0.0619, 0.25], ["N", "4a", 0.6783, 0, 0], ["N", "8c", 0.2307, 0.1799, 0.912], ["H", "8c", 0.0818, 0.4968, 0.8783], ["H", "8c", 0.1314, 0.3426, 0.4695], ["H", "8c", 0.2072, 0.2829, 0.9378], ["H", "8c", 0.2438, 0.1649, 0.7574]], "relaxed_in": "r²SCAN+rVV10", "starting_structure": "a calculated one from the Materials Project"}, "ground_state": {"method": "r²SCAN+rVV10", "program": "dft", "energy_above_hull_meV_per_atom": 0, "magnetic_order": "none"}, "notes_on_the_results": {"notes": ["The bands have a gap of 3.08 eV, against a gap of 3.08 eV without spin–orbit coupling.", "Within 0.3 eV of their bottom, the conduction bands have minima at Γ (one valley).", "A null Seebeck coefficient at one doping is where the Fermi level would lie over 0.5 eV beyond the gap, which wasn't calculated."]}, "run_times": {"this_property": ["r²SCAN single point, 2 runs (24 atoms): 7 s (48 k-points) and 18 s (192 k-points) on 4 vCPUs (AMD EPYC).", "r²SCAN single point with band energies (24 atoms, 48 k-points, bands at 71 k-points): 11 s on 16 vCPUs (AMD EPYC).", "r²SCAN single point with band energies (24 atoms, 48 k-points, bands at 22 k-points): 9 s on 4 vCPUs (AMD EPYC).", "r²SCAN+SOC single point with band energies, 3 runs (24 atoms, 48 k-points): from 16 s (bands at 29 k-points) to 50 s (bands at 77 k-points) on 16 vCPUs (Intel Xeon), summing to 1.7 min.", "BoltzTraP2, band interpolation and Boltzmann transport (24 atoms, 3 bands, 116 irreducible k-points): 4 s on 4 vCPUs (AMD EPYC).", "BoltzTraP2, band interpolation and search for valleys (24 atoms, 3 bands, 116 irreducible k-points): 3 s on 4 vCPUs (AMD EPYC).", "Together these used 33 vCPU-minutes."]}}